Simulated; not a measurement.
{"formula": "C7H4Cu2N6", "space_group": "P2_12_12_1", "property": "electric field gradients and quadrupole couplings", "method": {"name": "r²SCAN+rVV10", "program": "dft", "known_error": "In our tests on 74 crystals, 83 quadrupole couplings of various elements lay typically 10% from the measured ones, and within 25% four times in five, though small ones can be far off."}, "notes": ["The gradients are for atoms at rest. Vzz is the tensor's principal value of largest size. A coupling is the size of eQVzz/h, for the isotope's tabulated quadrupole moment Q (Stone, IAEA, INDC(NDS)-0833, 2021). A site's number counts its element's sites in the structure's order.", "Our tests had no ²H, and no ¹⁴N in a molecule. Where water or a CH₃, NH₃ or NH₄ group turns, a measured coupling is an average, and can be far smaller.", "The remaining notes are on the crystal's structure and ground state.", "The gap in r²SCAN+rVV10 is typically 20 to 30% too narrow, by our tests."], "caution": "Some of these results are doubtful; see the notes after them.", "values": {"sites": {"Cu1": {"Vzz_1e21_V_per_m2": 16.8, "asymmetry": 0.2, "Vzz_axis": "at 90° to its shortest bond (to N)", "isotope": "63Cu", "quadrupole_coupling_size_MHz": 89.4, "highest_NQR_line_MHz": 45.0}, "Cu2": {"Vzz_1e21_V_per_m2": 16.1, "asymmetry": 0.34, "Vzz_axis": "at 89° to its shortest bond (to C)", "isotope": "63Cu", "quadrupole_coupling_size_MHz": 85.8, "highest_NQR_line_MHz": 43.7}, "C1": {"Vzz_1e21_V_per_m2": 2.82, "asymmetry": 0.14}, "C2": {"Vzz_1e21_V_per_m2": 2.84, "asymmetry": 0.89}, "C3": {"Vzz_1e21_V_per_m2": -1.47, "asymmetry": 0.23}, "C4": {"Vzz_1e21_V_per_m2": 3.37, "asymmetry": 0.84}, "C5": {"Vzz_1e21_V_per_m2": 2.7, "asymmetry": 0.14}, "C6": {"Vzz_1e21_V_per_m2": -5.89, "asymmetry": 0.13}, "C7": {"Vzz_1e21_V_per_m2": 2.84, "asymmetry": 0.59}, "N1": {"Vzz_1e21_V_per_m2": -6.11, "asymmetry": 0.75, "isotope": "14N", "quadrupole_coupling_size_MHz": 3.02, "highest_NQR_line_MHz": 2.83}, "N2": {"Vzz_1e21_V_per_m2": -5.79, "asymmetry": 0.94, "isotope": "14N", "quadrupole_coupling_size_MHz": 2.86, "highest_NQR_line_MHz": 2.81}, "N3": {"Vzz_1e21_V_per_m2": -6.3, "asymmetry": 0.14, "isotope": "14N", "quadrupole_coupling_size_MHz": 3.11, "highest_NQR_line_MHz": 2.45}, "N4": {"Vzz_1e21_V_per_m2": -9.13, "asymmetry": 0.5, "isotope": "14N", "quadrupole_coupling_size_MHz": 4.51, "highest_NQR_line_MHz": 3.95}, "N5": {"Vzz_1e21_V_per_m2": -5.1, "asymmetry": 0.22, "isotope": "14N", "quadrupole_coupling_size_MHz": 2.52, "highest_NQR_line_MHz": 2.03}, "N6": {"Vzz_1e21_V_per_m2": 6.78, "asymmetry": 0.78, "isotope": "14N", "quadrupole_coupling_size_MHz": 3.35, "highest_NQR_line_MHz": 3.17}, "H1": {"Vzz_1e21_V_per_m2": 2.84, "asymmetry": 0.07, "isotope": "2H", "quadrupole_coupling_size_MHz": 0.196, "highest_NQR_line_MHz": 0.151}, "H2": {"Vzz_1e21_V_per_m2": 2.83, "asymmetry": 0.08, "isotope": "2H", "quadrupole_coupling_size_MHz": 0.196, "highest_NQR_line_MHz": 0.151}, "H3": {"Vzz_1e21_V_per_m2": 2.8, "asymmetry": 0.08, "isotope": "2H", "quadrupole_coupling_size_MHz": 0.193, "highest_NQR_line_MHz": 0.149}, "H4": {"Vzz_1e21_V_per_m2": 2.81, "asymmetry": 0.07, "isotope": "2H", "quadrupole_coupling_size_MHz": 0.194, "highest_NQR_line_MHz": 0.149}}}, "structure": {"cell": {"a": 4.383, "b": 10.853, "c": 16.941}, "sites": [["Cu", "4a", 0.0308, 0.1314, 0.4648], ["Cu", "4a", 0.0381, 0.6953, 0.6793], ["C", "4a", 0.0493, 0.4829, 0.2854], ["C", "4a", 0.0494, 0.1398, 0.0922], ["C", "4a", 0.0784, 0.6388, 0.8604], ["C", "4a", 0.1473, 0.0816, 0.2203], ["C", "4a", 0.1493, 0.5425, 0.4186], ["C", "4a", 0.1438, 0.0778, 0.882], ["C", "4a", 0.2053, 0.4619, 0.3556], ["N", "4a", 0.0208, 0.2039, 0.7023], ["N", "4a", 0.0626, 0.1787, 0.5742], ["N", "4a", 0.1962, 0.1608, 0.1608], ["N", "4a", 0.2241, 0.2837, 0.6752], ["N", "4a", 0.2318, 1.0014, 0.416], ["N", "4a", 0.2504, 0.2691, 0.5987], ["H", "4a", 0.0771, 0.4236, 0.2343], ["H", "4a", 0.0952, 0.204, 0.0447], ["H", "4a", 0.2393, 0.4686, 0.9754], ["H", "4a", 0.2307, 0.9018, 0.7746]], "relaxed_in": "r²SCAN+rVV10", "starting_structure": "a measured one from the Crystallography Open Database"}, "ground_state": {"method": "r²SCAN+rVV10", "program": "dft", "energy_above_hull_meV_per_atom": 278, "magnetic_order": "none"}, "notes_on_the_results": {"notes": ["By Löwdin's projections, Cu1's d orbitals hold 9.69 electrons, and dxy + dx²−y² − (dxz + dyz)/2 − dz² is −0.06, with z along the axis of Vzz; Cu2's d orbitals hold 9.68 electrons, and dxy + dx²−y² − (dxz + dyz)/2 − dz² is −0.08, with z along the axis of Vzz. These counts move charge from anions to cations, so they compare only between sites with like neighbours, and to about 0.03 electron. A positive imbalance makes Vzz more positive, but uneven p orbitals, which aren't counted, often outweigh it.", "Where the asymmetry is near 1, Vzz's sign and axis say little.", "The remaining notes are on the crystal's structure and ground state.", "Its volume ends 5% smaller than in the measured structure from which it began."]}, "run_times": {"this_property": ["r²SCAN+rVV10 single point with electric field gradients (76 atoms, 60 k-points): 54 s on 16 vCPUs (AMD EPYC).", "r²SCAN+rVV10 single point (76 atoms, 60 k-points): 58 s on 16 vCPUs (AMD EPYC).", "Together these used 30 vCPU-minutes."]}}